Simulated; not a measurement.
{"formula": "Ca2SbF", "space_group": "Cmce", "property": "band gap", "method": {"name": "HSE06, without phonons or spin–orbit coupling, but for the values that name the coupling", "program": "dft", "known_error": "In our tests on 150 semiconductors to which it gave 1 to 4 eV, HSE06 missed the measured gap by 0.3 eV on average, and was up to about 1 eV too narrow in ionic ones."}, "notes": ["The change that spin–orbit coupling makes to the gap is from HSE06 made self-consistent with it.", "Coordinates of k are in the reciprocal axes of the conventional cell."], "structure": {"cell": {"a": 6.708, "b": 13.406, "c": 8.82}, "sites": [["Ca", "8e", 0.25, 0.1541, 0.25], ["Ca", "8f", 0, 0.1148, 0.6081], ["Sb", "8f", 0, 0.1668, 0.9416], ["F", "8f", 0, 0.0569, 0.3593]], "relaxed_in": "r²SCAN+rVV10", "starting_structure": "a calculated one from the Alexandria database"}, "values": {"band_gap_eV": 1.61, "gap_type": "indirect", "valence_top_at": "zone-boundary point k = (0, 1, 0)", "conduction_bottom_at": "Γ", "least_direct_gap_eV": 1.67, "least_direct_gap_at": "zone-boundary point k = (0, 1, 0)", "band_gap_with_spin_orbit_eV": 1.58, "least_direct_gap_with_spin_orbit_eV": 1.64}, "ground_state": {"method": "r²SCAN+rVV10", "program": "dft", "energy_above_hull_meV_per_atom": 83, "band_gap_eV": 1.21, "band_gap_with_spin_orbit_eV": 1.18, "magnetic_order": "none"}, "run_times": {"this_property": ["HSE06 single point with band energies (16 atoms, 45 k-points, bands at 5 k-points): 34 s on 16 vCPUs (AMD EPYC).", "HSE06 single point (16 atoms, 12 k-points): 12 s on 16 vCPUs (AMD EPYC).", "HSE06+SOC single point (16 atoms, 12 k-points): 68 s on 16 vCPUs (AMD EPYC).", "Together these used 30 vCPU-minutes."]}}